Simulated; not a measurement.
{"formula": "Zr6In2S", "space_group": "Fm-3m", "property": "elastic stiffness", "method": {"name": "r²SCAN, from the stresses under strains of about 1% with the atoms relaxed, at 0 K", "program": "dft", "known_error": "In our tests of r²SCAN on semiconductors and insulators without moments, the bulk modulus was typically 6% from the measured one (167 crystals), and the shear modulus 4%, mostly too high (57). The strained cells have tetrahedra with Blöchl's correction."}, "notes": ["The constants are the independent ones, in Voigt's notation.", "The first three moduli are a polycrystal's, as Hill's means of Reuss's and Voigt's bounds, and they give the sound speeds and the Debye temperature. The hydrostatic bulk modulus is a single crystal's, in the limit of zero pressure. The minimum conductivity is Cahill's estimate of what vibrations alone would carry in the same solid fully disordered, at high temperature, and isn't the crystal's.", "An elastically stable crystal can still have unstable vibrations.", "The remaining notes are on the crystal's structure and ground state.", "In an intermetallic compound, boride, carbide or silicide of a transition metal, the gap in r²SCAN can be too wide as well as too narrow."], "values": {"bulk_modulus_GPa": 105, "shear_modulus_GPa": 40.2, "young_modulus_GPa": 107, "poisson_ratio": 0.33, "elastically_stable": true, "elastic_constants_GPa": {"C11": 142, "C12": 85.9, "C44": 51.2}, "density_g_per_cm3": 6.67, "hydrostatic_bulk_modulus_GPa": 105, "bulk_modulus_bounds_GPa": [105, 105], "shear_modulus_bounds_GPa": [38.5, 41.9], "universal_anisotropy_index": 0.45, "bulk_over_shear_modulus": 2.6, "young_moduli_along_x_y_z_GPa": [77.2, 77.2, 77.2], "linear_compressibilities_along_x_y_z_per_TPa": [3.19, 3.19, 3.19], "longitudinal_sound_speed_km_per_s": 4.87, "transverse_sound_speed_km_per_s": 2.46, "mean_sound_speed_km_per_s": 2.75, "debye_temperature_K": 291, "minimum_lattice_thermal_conductivity_W_per_m_K": 0.69}, "structure": {"cell": {"a": 9.305}, "sites": [["Zr", "24e", 0.2671, 0, 0], ["In", "8c", 0.25, 0.25, 0.25], ["S", "4a", 0, 0, 0]], "relaxed_in": "r²SCAN", "starting_structure": "a calculated one from the Alexandria database"}, "ground_state": {"method": "r²SCAN", "program": "dft", "energy_above_hull_meV_per_atom": 76, "magnetic_order": "none"}, "run_times": {"this_property": ["r²SCAN relaxation in a fixed cell for the elastic constants, 2 runs (9 atoms, 11×11×11 k-mesh, 4 steps): 32 to 33 s each on 16 vCPUs (Intel Xeon)."]}}